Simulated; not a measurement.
{"formula": "BaPd3F9", "space_group": "C222_1", "property": "relaxed structure and formation energy", "method": {"name": "r²SCAN", "program": "dft", "known_error": "On oxides and halides in our tests, it missed measured formation enthalpies by 0.07 eV per atom and volumes by 1% on average. Its competing phases and elements may have used any of our builds. Put on one zero, their energies agreed within 0.13 meV per atom in nine of ten, but about one magnetic run in fifty ended in another state."}, "notes": ["The hull is built from a list of measured and predicted phases of these elements, in the same method. Most of those were relaxed by a learned potential and then loosely by DFT, which in a few left the potential's cell as it was.", "In our tests the cohesive energies of 22 transition metals missed by 0.4 eV per atom on average, and a compound carries its elements' errors in proportion.", "A label such as Pd1 counts that element's sites, in the structure's order.", "The formation energy is relative to bcc Ba, fcc Pd (ferromagnetic in r²SCAN, unlike the real metal; the moments lower that metal by about 10 meV per Pd atom) and F₂ molecules.", "Our list of phases has no other structure of this formula, so none was compared.", "Its gap is called direct or indirect in the zone of the magnetic cell, which is twice as large as the crystal's primitive cell and folds its bands.", "r²SCAN can choose the wrong magnetic order, or give one to a crystal that really has none."], "caution": "Some of these results are doubtful; see the notes after them.", "structure": {"cell": {"a": 8.093, "b": 12.876, "c": 7.939}, "sites": [["Ba", "4b", 0, 0.0993, 0.25], ["Pd", "4b", 0, 0.7981, 0.25], ["Pd", "8c", 0.0948, 0.3995, 0.3905], ["F", "4a", 0.5538, 0, 0], ["F", "8c", 0.0114, 0.2836, 0.9957], ["F", "8c", 0.0055, 0.0844, 0.5769], ["F", "8c", 0.2052, 0.4762, 0.6943], ["F", "8c", 0.2329, 0.2942, 0.2785]], "relaxed_in": "r²SCAN", "before_relaxation": {"source": "a calculated one from the Alexandria database", "space_group": "C222_1", "cell": {"a": 8.362, "b": 13.096, "c": 8.018}, "sites": [["Ba", "4b", 0, 0.0983, 0.25], ["Pd", "4b", 0, 0.7985, 0.25], ["Pd", "8c", 0.1067, 0.3958, 0.3912], ["F", "4a", 0.5309, 0, 0], ["F", "8c", 0.0063, 0.2864, 0.9805], ["F", "8c", 0.0082, 0.0873, 0.5779], ["F", "8c", 0.2202, 0.4879, 0.713], ["F", "8c", 0.2361, 0.2869, 0.2791]]}}, "values": {"formation_energy_eV_per_atom": -2.022, "energy_above_hull_meV_per_atom": 85, "cohesive_energy_eV_per_atom": 3.73, "band_gap_eV": 0.37, "gap_is_direct": true, "least_direct_gap_eV": 0.37, "density_g_per_cm3": 5.04, "volume_Å3_per_atom": 15.91, "magnetic_order": "antiferromagnetic", "kind_of_order_is_decided_in_this_method": true, "net_moment_μB_per_formula_unit": 0.0, "dimensions_of_bonding": 3, "is_polar": false, "nearest_neighbours_Å": {"Pd–F": 1.94, "Ba–F": 2.6}, "neighbours": {"Ba": "10 F (6 at 2.60 to 2.74 and 4 at 3.12 to 3.15 Å)", "Pd1": "6 F (2 at 2.05, 2 at 2.17 and 2 at 2.22 Å)", "Pd2": "5 F (4 at 1.94 to 1.97 and 1 at 2.76 Å) and 1 Pd at 2.71 Å [PdF₄ square, angles 84 to 99°; 3 more F at 3.27 to 3.34 Å]", "F1": "2 Pd at 1.97 Å (105° apart)", "F2": "2 Pd at 1.94 and 2.22 Å (139° apart) and 1 Ba at 3.12 Å", "F3": "1 Pd at 2.05 Å and 2 Ba at 2.60 and 2.74 Å", "F4": "2 Pd at 1.95 and 2.76 Å and 1 Ba at 2.61 Å", "F5": "2 Pd at 1.97 and 2.17 Å (127° apart) and 1 Ba at 3.15 Å"}, "shortest_distances_of_other_pairs_Å": {"Ba–Pd": 3.88}, "lowest_mixture_of_other_formulas": [{"formula": "PdF2", "space_group": "Pa-3", "share_of_atoms": 0.462, "formation_energy_eV_per_atom": -1.412, "structure_is_from": "the Materials Project"}, {"formula": "BaPdF6", "space_group": "R-3m", "share_of_atoms": 0.308, "formation_energy_eV_per_atom": -2.614, "structure_is_by_analogy": true}, {"formula": "BaPdF4", "space_group": "I4/mcm", "share_of_atoms": 0.231, "formation_energy_eV_per_atom": -2.82, "structure_is_from": "the Materials Project"}], "energy_above_that_mixture_meV_per_atom": 85}, "notes_on_the_results": {"notes": ["DFT reaches this structure both by itself and after a learned potential has taken the relaxation's first steps. No distortion of lower symmetry was looked for, except any that an order of spins or orbitals brings, so the crystal may be unstable against one.", "Through its 10 F, Ba shares edges with 2 Ba and 5 Pd, and corners with 6 Pd. Through its 6 F, Pd1 shares edges with 3 Ba, and corners with 2 Ba and 4 Pd (Pd–F–Pd 127 to 139°). Through its 5 F, Pd2 shares a face with 1 Pd, an edge with 1 Ba, and corners with 2 Ba and 2 Pd (Pd–F–Pd 127 to 139°).", "The PdF₂ in the mixture lies 2 meV per atom below its usual form, which is in space group P4_2/mnm (COD 2310524).", "Without a U, the gap in r²SCAN of a compound with moments on an open d shell can be several times too narrow."]}, "run_times": {"relaxation_and_ground_state": ["The learned potential PET-MAD, first guess at the structure, which DFT may not use (26 atoms): 16 s on 4 vCPUs (AMD EPYC).", "r²SCAN single point, 4 runs (26 atoms): from 27 s (48 k-points, light settings) to 48 s (3×3×3 k-mesh, spin-polarised) on 4 vCPUs (Intel Xeon), summing to 2.6 min.", "r²SCAN single point, 27 runs (spin-polarised): from 15 s (26 atoms, 48 k-points, light settings) to 96 s (52 atoms, 120 k-points) on 16 vCPUs (AMD EPYC), summing to 16 min.", "r²SCAN relaxation, 6 runs (spin-polarised): from 35 s (26 atoms, 48 k-points, 7 steps) to 2.6 min (26 atoms, 90 k-points, 16 steps) on 16 vCPUs (AMD EPYC), summing to 6.8 min.", "r²SCAN single point, 10 runs (spin-polarised, light settings): from 38 s (26 atoms, 72 k-points) to 3.6 min (52 atoms, 36 k-points) on 16 vCPUs (AMD EPYC), summing to 15 min.", "r²SCAN single point with band energies, 2 runs (52 atoms, 64 k-points, spin-polarised): 2.4 min (bands at 44 k-points) and 3.3 min (bands at 66 k-points) on 16 vCPUs (AMD EPYC).", "Together these used 12 vCPU-hours."]}}